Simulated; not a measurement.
{"formula": "Rb2AgNbSe4", "space_group": "Fddd", "property": "band gap under pressure", "method": {"name": "r²SCAN+rVV10, from cells of slightly less and more volume with the shape and atoms relaxed, at 0 K", "program": "dft", "known_error": "In our tests of r²SCAN on nine mostly stiff crystals without moments, the gap's dE/d ln V was on average 1.0 eV from the measured one and its dE/dP 7 meV per GPa, though a soft crystal's error per GPa can be many times that."}, "notes": ["The remaining notes are on the crystal's structure and ground state.", "r²SCAN+rVV10 puts Cu's and Ag's filled d levels too high, so such a compound's gap is typically 0.6 to 1.1 eV too narrow, and can close."], "caution": "Some of these results are doubtful; see the notes after them.", "structure": {"origin_choice": 2, "cell": {"a": 6.072, "b": 13.82, "c": 24.089}, "sites": [["Rb", "16g", 0.125, 0.125, 0.4435], ["Ag", "8a", 0.125, 0.125, 0.125], ["Nb", "8b", 0.125, 0.125, 0.625], ["Se", "32h", 0.0959, 0.2712, 0.9338]], "relaxed_in": "r²SCAN+rVV10", "starting_structure": "a measured one from the Crystallography Open Database"}, "values": {"gap_slope_with_pressure_meV_per_GPa": -13.6, "gap_slope_with_log_volume_eV": 0.25, "least_direct_gap_slope_with_log_volume_eV": 0.27, "hydrostatic_bulk_modulus_GPa": 18.3}, "ground_state": {"method": "r²SCAN+rVV10", "program": "dft", "energy_above_hull_meV_per_atom": 0, "band_gap_eV": 2.05, "magnetic_order": "none"}, "notes_on_the_results": {"notes": ["With 2% less and more volume (steps of 0.02 in ln V), and the shape and atoms relaxed, the pressure changes by +0.39 and −0.35 GPa, which is a bulk modulus of 18.3 GPa. Each 1% of volume changes a by 0.13%, b by 0.47% and c by 0.40%.", "The r²SCAN+rVV10 gap changes by −6 meV when squeezed and by +4 meV when stretched, so dE/d ln V is 0.25 eV and dE/dP is −13.6 meV per GPa.", "The least direct gap changes by −6 meV when squeezed and by +5 meV when stretched, so its dE/d ln V is 0.27 eV and its dE/dP is −14.7 meV per GPa.", "A slope of under 1 eV in the volume is within the method's error, so even its sign is unsure."]}, "run_times": {"this_property": ["r²SCAN+rVV10 relaxation in a fixed cell, 6 runs (16 atoms, 80 k-points): from 13 s (3 steps) to 24 s (4 steps) on 16 vCPUs (AMD EPYC), summing to 1.8 min.", "r²SCAN+rVV10 single point with band energies, 3 runs (16 atoms, 20 k-points): from 9 s (bands at 25 k-points) to 13 s (bands at 26 k-points) on 16 vCPUs (AMD EPYC), summing to 34 s.", "Together these used 38 vCPU-minutes."]}}